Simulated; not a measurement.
{"formula": "Cr3Se4", "space_group": "C2/m", "property": "magnetocrystalline anisotropy and orbital moments", "method": {"name": "r²SCAN with spin–orbit coupling, in the projected form, by second variation, summed by tetrahedra, without the spins' canting", "program": "dft", "known_error": "On 20 ferromagnetic metals in our tests, given their measured structures and orders, it had the measured easy direction for 16 and the anisotropy constant within a factor of two for 10, but another order can reverse its sign. r²SCAN has no unique form for spins that can tilt. On 60 random magnets with small cells, in the DFT code but with smearing, older PAW data and coarser k-meshes, the spin–orbit part in its multicollinear form, which we trust less, differed from the projected form's by a median of 21%, and had the other sign for 6."}, "notes": ["The anisotropy field is 2K/M, the magnetic hardness is √(K/μ₀M²), and the bound on the energy product is for a coercivity as large as that field.", "The anisotropy is for 0 K, and includes the dipolar energy. We haven't tested the orbital moments against measurements.", "An element's sites are numbered as they come in the structure.", "The remaining notes are on the crystal's structure and ground state.", "Without a U, r²SCAN can turn an insulating sulfide or selenide with moments into a metal, as r²SCAN did GaV₄S₈ in our tests, though most such metals had no gap in HSE06 either.", "r²SCAN can give a metal moments that are too large, or that the real one lacks, and can choose the wrong order.", "r²SCAN's large moments on Cr made several metals' volumes over 5% too large in our tests."], "values": {"anisotropy_constant_MJ_per_m3": 0.12, "anisotropy_energy_meV_per_magnetic_atom": 0.035, "easy_axis": "[0.34 0 1]", "hard_axis": "[1 0 −0.79]", "direction_is_clear_of_the_k_point_error": true, "anisotropy_field_T": 0.36, "magnetic_hardness_parameter": 0.47, "bound_on_the_energy_product_kJ_per_m3": 136, "spin_magnetisation_T": 0.83, "orbital_moments_μB": {"spins along [0.34 0 1]": {"Cr1": -0.005, "Se1": 0.011, "Se2": 0.007}, "spins along b": {"Cr1": 0.001, "Se1": 0.009, "Se2": 0.008}}}, "structure": {"cell": {"a": 13.378, "b": 3.669, "c": 6.414, "beta": 117.13}, "sites": [["Cr", "2a", 0, 0, 0], ["Cr", "4i", 0.2616, 0, 0.2797], ["Se", "4i", 0.1243, 0, 0.4515], ["Se", "4i", 0.3656, 0, 0.0219]], "relaxed_in": "r²SCAN", "starting_structure": "a calculated one from the Materials Project"}, "ground_state": {"method": "r²SCAN", "program": "dft", "energy_above_hull_meV_per_atom": 0, "magnetic_order": "ferromagnetic"}, "notes_on_the_results": {"notes": ["Spin–orbit coupling is added to the collinear state by second variation. In r²SCAN the spin moments within atomic spheres are Cr1 3.39, Cr2 3.11, Se1 −0.15, Se2 −0.12 μB.", "The easiest direction is [0.34 0 1]. Spins along b cost 0.0351 meV per magnetic atom more, and along [1 0 −0.79], the hardest, 0.0657. The barrier between the first two is K = 0.121 MJ/m³, to within about 0.016 from the k-points and how they are summed.", "In meV per magnetic atom, the energy along b less that along [0.34 0 1] is made of +0.0299 from spin–orbit coupling in second variation with smearing, +0.0080 from removing the smearing and −0.0027 from the dipolar fields between the atoms (without a sample's shape). Half the change in each element's spin–orbit energy is Cr +0.0168, Se +0.0116. That splits what two elements cause together equally between them, and would add up to the first part if second order were exact.", "Orbital moments are means over a site's atoms, projected on orthogonalised (Löwdin) atomic orbitals, in second variation, and positive where parallel to the atom's spin.", "The dipolar part is summed over the spin density of the run without spin–orbit coupling. It leaves out each atom's field on itself, taking an atom to be all the points that lie nearest to it. With touching spheres as the atoms, it would be −0.0028 meV per magnetic atom, in place of −0.0027.", "In its projected form, r²SCAN sees the spin density only along the direction that is being tested, so a tilt of the spins away from that direction has no exchange field. Symmetry lets the spins cant when they lie along some of these directions. The projected form leaves out the energy of that canting, which can exceed the whole anisotropy, and reverse its sign.", "The finest k-mesh has 2,400 points. The directions' energies are summed on it by tetrahedra, which have no smearing but converge more slowly with the k-mesh. The density, the spin and orbital moments and the elements' shares have a Gaussian smearing of 0.1 eV. The PAW data and the cutoff, of 528 eV, are the defaults of the DFT code."]}, "run_times": {"this_property": ["r²SCAN single point (7 atoms, 300 k-points, spin-polarised): 21 s on 4 vCPUs (Intel Xeon).", "NumPy and SciPy, dipolar sum over the spin density: 3 s on 4 vCPUs (Intel Xeon).", "r²SCAN single point with force-theorem magnetic anisotropy, continued from the converged state (7 atoms, 300 k-points, 2,400-point k-mesh for the non-self-consistent bands, spin-polarised): 4.3 min on 4 vCPUs (Intel Xeon).", "Together these used 19 vCPU-minutes."]}}